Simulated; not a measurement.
{"formula": "Sr7Br2Cl12", "space_group": "P-6", "property": "Bader charges", "method": {"name": "r²SCAN+rVV10, with Bader's analysis of the density", "program": "our DFT code", "known_error": "In our tests on over 100 crystals, our DFT code's and VASP's mean charges of an element differed by 0.01 e in the median, and by about 0.3 e at most, in perchlorates, where our DFT code's match a calculation with all the electrons."}, "notes": ["A Bader charge is not an oxidation state: in a salt it's usually smaller, and in an alloy it also counts how the atoms share the space.", "Our own script averages the atoms' charges, and gives any maximum of the density on a bond between two like atoms of a non-metal or metalloid to those atoms.", "The remaining notes are on the crystal's structure and ground state.", "The gap of a halide in r²SCAN+rVV10 is typically 25 to 35% too narrow, by our tests."], "values": {"mean_charges_e": {"Sr": 1.64, "Br": -0.83, "Cl": -0.82}, "mean_basin_volumes_Å3": {"Sr": 18.6, "Br": 41.9, "Cl": 28.4}}, "structure": {"cell": {"a": 11.908, "c": 4.515}, "sites": [["Sr", "1a", 0, 0, 0], ["Sr", "3j", 0.4156, 0.1193, 0], ["Sr", "3k", 0.1228, 0.712, 0.5], ["Br", "1c", "1/3", "2/3", 0], ["Br", "1f", "2/3", "1/3", 0.5], ["Cl", "3j", 0.118, 0.2782, 0], ["Cl", "3j", 0.4341, 0.3698, 0], ["Cl", "3k", 0.0519, 0.4409, 0.5], ["Cl", "3k", 0.2204, 0.1249, 0.5]], "relaxed_in": "r²SCAN+rVV10", "starting_structure": "a calculated one from the Alexandria database"}, "ground_state": {"method": "r²SCAN+rVV10", "program": "our DFT code", "energy_above_hull_meV_per_atom": 30, "magnetic_order": "none"}, "run_times": {"this_property": ["Our DFT code, r²SCAN+rVV10 single point with Bader charges (21 atoms, 128 k-points): 19 s on 16 vCPUs (Intel Xeon)."]}}